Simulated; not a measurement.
{"formula": "Cu2Ge3O8", "space_group": "C2/m", "property": "dielectric response", "method": {"name": "r²SCAN finite displacements for the vibrations and the Born charges, by forces and Berry phases, and HSE06 perturbation theory for the electronic permittivity, at 0 K, in its magnetic order and averaged over that order's domains", "program": "dft", "known_error": "In our tests of this method on magnetic insulators in which HSE06 gave a value, most of them with a U, the electronic permittivity was typically 5% from the measured one (12 crystals, whose mean errors reached 10%), and the static one typically 7% (15, many measured at room temperature, whose mean errors reached 21%)."}, "notes": ["Perturbation theory here doesn't take r²SCAN with spin, so the electronic permittivity is HSE06's, on the same structure.", "The indices and the reflectance, at normal incidence, hold well below the gap and above the vibrations, and the polarisability is by Clausius and Mossotti's relation. A single permittivity is a mean over directions, and the single index and the reflectance follow from the mean electronic permittivity. The principal indices are listed lowest first, and the birefringence is their spread.", "Tensors have x along a and y in the plane of a and b, and a Born tensor is that of the atom at its site's listed position, with a row for each direction of the field. An element's sites are numbered in the structure's order.", "The listed frequencies are harmonic, at Γ and transverse, with each degenerate set given once. Stability away from Γ wasn't calculated.", "The remaining notes are on the crystal's structure and ground state.", "r²SCAN can choose the wrong magnetic order, or give one to a crystal that really has none."], "caution": "Some of these results are doubtful; see the notes after them.", "values": {"static_permittivity": 10.6, "electronic_permittivity": 3.88, "ionic_permittivity": 6.67, "refractive_index": 1.97, "principal_refractive_indices": [1.905, 1.955, 2.047], "birefringence": 0.142, "reflectance_below_the_gap": 0.107, "electronic_polarisability_Å3_per_formula_unit": 15.7, "static_permittivity_tensor": [[9.14, 0, 0.95], [0, 10.8, 0], [0.95, 0, 11.7]], "electronic_permittivity_tensor": [[3.71, 0, 0.1], [0, 4.19, 0], [0.1, 0, 3.74]], "born_charges_e": [{"site": "Cu", "mean": 2.17, "tensor": [[2.25, 0, 0.08], [0, 2.65, 0], [0.15, 0, 1.63]]}, {"site": "Ge1", "mean": 3.89, "tensor": [[4.25, 0, -1.53], [0, 3.6, 0], [-0.09, 0, 3.82]]}, {"site": "Ge2", "mean": 3.87, "tensor": [[2.74, 0, 1.0], [0, 4.34, 0], [0.04, 0, 4.53]]}, {"site": "O1", "mean": -2.06, "tensor": [[-1.55, 0, -0.02], [0, -2.24, 0], [0.17, 0, -2.4]]}, {"site": "O2", "mean": -1.93, "tensor": [[-1.77, 0, 0.25], [0, -2.31, 0], [0.45, 0, -1.73]]}, {"site": "O3", "mean": -2.0, "tensor": [[-1.9, -0.25, -0.27], [-0.3, -2.12, 0.13], [-0.38, 0.07, -1.97]]}], "infrared_active_frequencies_cm-1": [158, 159, 181, 248, 257, 330, 362, 404, 427, 444, 446, 461, 513, 567, 605, 635, 658, 693], "permittivity_that_each_adds": [0.18, 0.34, 0.11, 0.04, 0.91, 0.92, 0.58, 0.0, 0.5, 0.36, 1.67, 0.29, 0.46, 0.0, 0.03, 0.21, 0.03, 0.04], "other_optical_frequencies_cm-1": [150, 153, 200, 205, 268, 275, 307, 388, 391, 441, 470, 521, 536, 561, 642, 643, 689, 736], "highest_polar_longitudinal_frequency_cm-1": 749}, "structure": {"cell": {"a": 9.783, "b": 5.63, "c": 4.956, "beta": 101.15}, "sites": [["Cu", "4i", 0.2806, 0, 0.9314], ["Ge", "2a", 0, 0, 0], ["Ge", "4h", 0, 0.2616, 0.5], ["O", "4i", 0.0962, 0, 0.3633], ["O", "4i", 0.3954, 0, 0.6084], ["O", "8j", 0.1169, 0.2269, 0.868]], "relaxed_in": "r²SCAN", "starting_structure": "a calculated one from the Alexandria database"}, "ground_state": {"method": "r²SCAN", "program": "dft", "energy_above_hull_meV_per_atom": 81, "magnetic_order": "antiferromagnetic"}, "notes_on_the_results": {"notes": ["Of the 6.67 that the ions add to the mean permittivity, 1.67 comes from the vibration at 446 cm⁻¹ (kinetic energy 76% O and 20% Ge), 0.92 from that at 330 cm⁻¹ (76% O and 21% Ge) and 0.91 from that at 257 cm⁻¹ (48% Cu, 30% Ge and 22% O). The lowest vibration that adds 0.1 or more is at 158 cm⁻¹ (58% Cu, 32% Ge and 10% O), and adds 0.18. The polar vibrations' mean frequency, weighted by what each adds and taken over inverse squares, is 313 cm⁻¹.", "The lowest optical vibration's kinetic energy is 98% Cu, and the highest one's 96% O.", "Where the gap without exact exchange is narrow or closed, as it is here, HSE06's electronic permittivity can be far off.", "The structure's symmetry forbids piezoelectricity.", "For comparison, the crystal was relaxed again and calculated wholly in PBEsol, with a U of 7 eV on Cu. Its volume there is 0.6% larger. Its gap on the k-mesh is then 1.79 eV. That gives a mean electronic permittivity of 4.82 and a static one of 11.5, with the lowest vibration at 149 cm⁻¹. That relaxation, and any run in PBEsol with phonons or Berry phases, count in this record's times, but not in its values.", "The remaining notes are on the crystal's structure and ground state.", "Without a U, the gap in r²SCAN of a compound with moments on an open d shell can be several times too narrow."]}, "run_times": {"this_property": ["r²SCAN finite-difference Γ-point phonons with their ground state (26 atoms, 100 k-points, spin-polarised): 27 min on 16 vCPUs (AMD EPYC).", "r²SCAN single point with Berry-phase polarisation, 40 runs (26 atoms, 224 k-points, spin-polarised): 53 s to 2.6 min each on 16 vCPUs, summing to 56 min.", "HSE06 single point (26 atoms, 32 k-points, spin-polarised): 80 s on 16 vCPUs (Intel Xeon 6975P-C).", "HSE06 DFPT permittivity and Born charges with their ground state (26 atoms, 32 k-points, further k-points of its own for the field's response, spin-polarised): 9.5 min on 32 vCPUs (AMD EPYC).", "PBEsol+U single point, 2 runs (26 atoms, 32 k-points, spin-polarised): 22 to 23 s each on 4 vCPUs (AMD EPYC).", "PBEsol+U single point (26 atoms, 160 k-points, spin-polarised): 40 s on 16 vCPUs (AMD EPYC).", "PBEsol+U search for the lowest filling of the orbitals (26 atoms, 12 k-points, spin-polarised, light settings): 58 s on 4 vCPUs (AMD EPYC).", "PBEsol+U relaxation (26 atoms, 32 k-points, spin-polarised, 6 steps): 34 s on 16 vCPUs (Intel Xeon).", "PBEsol+U single point with band energies, 2 runs (26 atoms, 160 k-points, spin-polarised): 37 s (bands at 53 k-points) and 76 s (bands at 155 k-points) on 16 vCPUs (AMD EPYC).", "PBEsol+U DFPT Γ-point phonons, permittivity and Born charges with their ground state (26 atoms, 60 k-points, further k-points of its own for the field's response, spin-polarised): 4.4 min on 16 vCPUs (AMD EPYC).", "Together these used 30 vCPU-hours."]}}